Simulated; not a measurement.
{"material": "amorphous SiO₂/largely crystalline HfO₂ with an oxide layer of 75% Li and 25% Ca", "family": "dipole layers between amorphous silica and largely crystalline hafnia", "design": {"dopant": "Li", "codopant": "Ca", "share": 25}, "added_cations_1e14_per_cm2": {"Ca": 1.81, "Li": 5.44}, "method": "Learned potentials made this structure. NEP89 quenched the two films, and PET-MAD relaxed them, and then, with every mass set to 25 u, melted the middle of the stack at 5000 K, held it at 3200 K for 4.5 ps, cooled it to 1400 K in 9 ps and then to 100 K, and relaxed it. r²SCAN at 500 eV (PAW, Γ point, dipole correction) then relaxed it for up to 12 steps, towards 0.12 eV/Å. Atoms tagged 0 stayed where the potentials put them, and those tagged 2 moved as one body. The undoped stacks' and crystalline oxides' values were calculated beforehand in the DFT code, with the same PAW files. A threshold shift is the vacuum step of a blank, which is the same stack with a layer of HfO₂, less this stack's.", "check_against_measurements": "This method missed its check: for six elements, differences between mean shifts were 0.32 V off, where 0.25 was allowed and predicting no change gives 0.44. That supports a large change's direction, and not its size. The other quantities are unchecked. No measured shift was compared for Ca. No measured shift was compared for Li.", "limits": "There is no silicon channel, gate metal or fixed charge, and the layer was put at the interface by hand. The potentials have no explicit long-range electrostatics. PET-MAD's energies favour large dipoles more than r²SCAN's do, so it probably exaggerates differences between layers. The slab's free faces can set its gap. The melt's height is fixed by an assumed volume for each oxide, which the added thickness mostly repeats.", "note": "This is one small glass. Its step scatters from glass to glass by 0.6 to 1.2 V, depending on the layer, so only the mean of many is a prediction. A state's shares are as the DFT code divides it among the atoms, and another division would give other shares.", "zero_of_the_shifts": "The blank only adds HfO₂ to HfO₂, which should shift nothing, yet its vacuum step lies 0.26 ± 0.05 V from that of the stack with no layer, for an unknown cause. So the zero of these shifts is unsure by about that much, and those from the blank were mostly more negative than the measured ones.", "threshold_shift_of_all_cells_V": {"mean": -0.872, "standard_error": 0.086, "cells": 127, "mean_from_the_stack_with_no_layer": -0.613}, "r2SCAN": {"vacuum_step_hafnia_less_silica_eV": -0.576, "slab_gap_eV": 4.076, "highest_filled_state_shares": {"Si": 0.0, "O": 0.95, "Hf": 0.04, "Li": 0.0, "Ca": 0.0}, "lowest_empty_state_shares": {"Si": 0.0, "O": 0.41, "Hf": 0.59, "Li": 0.0, "Ca": 0.0}, "threshold_shift_V": -0.665, "largest_force_left_eV_per_angstrom": 0.049, "dopants": {"Ca": {"effective_coordination_number": 4.09, "oxygen_bond_angstrom": 2.293, "share_of_its_oxygens_on_Si": 0.62, "share_of_its_oxygens_on_Hf": 0.38}, "Li": {"effective_coordination_number": 2.99, "oxygen_bond_angstrom": 1.929, "share_of_its_oxygens_on_Si": 0.76, "share_of_its_oxygens_on_Hf": 0.41}}, "Si_O_Si_bridges": 42, "oxygens_on_one_Si": 12, "O_O_bonds": 0}, "structure_from_the_learned_potentials": {"cell_angstrom": [10.5, 10.5, 28.0], "elements": "Si Si O O O O Si Si O Si Si Si O O Si O O O O O Si Si Si O Si Si O O Si Si O Si O O O O O Si Si O O O O O O O O O O O Si O Si O O O Si O O O Si O O O O O O O O Si Si O O O O O Hf Hf Hf O O O Hf O O O O O Hf O Hf O Hf O O O O Hf O O Hf O Hf Hf Hf O O Hf Hf O Hf O O O O O Hf O O O O O Hf Hf Hf O Hf O Hf O O O O O O Hf O O O O O Hf O Hf Li Li O Li O O Li Li Li O Ca O Ca", "tags": "1110111010001000001010101001111100010000111001100100101001011110011001011121111112121222212121211222122211121122221211122121211222111122222211211111111111111", "positions_angstrom": [[4.376, 1.814, 12.422], [8.465, 0.743, 9.387], [0.562, 3.63, 9.71], [2.651, 1.291, 7.375], [4.99, 0.694, 13.37], [10.148, 2.991, 15.393], [7.057, 6.011, 10.211], [8.625, 1.405, 6.266], [8.666, 6.998, 13.681], [2.862, 2.906, 7.306], [1.826, 6.92, 8.658], [10.411, 3.842, 6.216], [5.5, 5.807, 10.038], [6.499, 3.457, 7.539], [7.624, 4.631, 7.583], [4.256, 3.054, 6.384], [7.015, 5.874, 6.759], [8.949, 10.359, 5.843], [7.587, 5.585, 11.675], [7.37, 8.236, 5.717], [0.556, 9.479, 10.205], [3.783, 0.12, 7.412], [2.001, 4.177, 9.837], [3.461, 9.398, 6.381], [10.185, 4.313, 14.426], [7.291, 8.768, 8.924], [8.755, 1.414, 7.909], [10.107, 7.264, 17.667], [2.489, 3.91, 12.899], [7.882, 5.63, 13.254], [3.491, 4.978, 13.602], [2.109, 8.822, 12.541], [2.096, 7.242, 5.512], [6.136, 8.044, 8.033], [7.091, 1.838, 5.779], [2.597, 7.395, 13.14], [9.135, 4.276, 7.128], [0.604, 6.722, 6.0], [6.324, 7.329, 6.57], [3.176, 3.6, 8.764], [3.902, 1.24, 10.948], [1.005, 4.156, 13.482], [8.275, 1.842, 10.504], [7.843, 4.937, 9.147], [9.776, 2.42, 5.634], [7.47, 7.636, 10.083], [1.238, 8.33, 9.246], [1.421, 3.504, 6.799], [3.222, 7.095, 7.835], [8.91, 4.339, 13.435], [3.409, 7.758, 6.357], [8.639, 8.682, 7.964], [9.206, 7.152, 15.226], [4.869, 7.239, 5.848], [3.254, 9.202, 11.397], [10.0, 7.893, 5.734], [8.78, 8.806, 6.316], [1.585, 0.245, 10.139], [7.026, 10.352, 9.171], [7.882, 7.12, 16.217], [3.178, 6.46, 14.328], [10.134, 8.461, 15.355], [2.73, 3.977, 11.308], [5.224, 0.85, 7.188], [3.758, 9.966, 8.874], [2.104, 6.014, 15.42], [0.655, 8.81, 11.71], [0.204, 5.249, 5.379], [0.657, 6.54, 7.617], [3.168, 10.444, 10.336], [5.748, 2.313, 6.667], [9.604, 10.109, 9.861], [4.512, 6.913, 15.104], [9.483, 2.241, 18.461], [7.948, 2.491, 22.616], [2.293, 1.051, 16.848], [1.085, 5.978, 17.187], [5.916, 5.914, 16.19], [3.928, 7.639, 18.424], [1.856, 9.856, 13.719], [4.389, 2.408, 18.141], [2.698, 5.996, 22.609], [8.535, 4.158, 18.72], [10.39, 2.494, 22.558], [5.85, 7.507, 17.613], [7.95, 5.99, 22.611], [2.692, 9.495, 22.613], [10.344, 7.747, 20.602], [9.095, 7.743, 22.188], [7.727, 6.01, 19.111], [6.508, 9.491, 21.088], [2.14, 3.964, 17.024], [9.096, 0.74, 22.19], [2.028, 5.841, 19.0], [7.621, 4.238, 20.799], [6.909, 9.512, 19.064], [4.394, 5.59, 17.898], [3.842, 0.742, 22.189], [5.094, 0.741, 20.604], [7.623, 0.739, 20.802], [3.285, 4.116, 18.686], [5.095, 7.74, 20.602], [3.842, 7.744, 22.186], [3.844, 4.243, 22.19], [0.659, 2.454, 17.308], [1.456, 9.872, 18.938], [10.256, 4.467, 17.761], [1.258, 5.996, 21.082], [7.848, 7.815, 18.256], [4.151, 9.587, 18.294], [6.508, 5.99, 21.087], [7.622, 7.742, 20.8], [5.094, 4.241, 20.605], [10.346, 0.742, 20.603], [1.784, 2.471, 19.051], [10.391, 5.995, 22.556], [0.449, 9.142, 17.309], [7.362, 0.892, 16.938], [7.294, 4.353, 17.116], [2.372, 7.746, 20.794], [2.373, 0.745, 20.797], [7.016, 2.534, 18.98], [6.507, 2.488, 21.089], [8.724, 1.383, 15.409], [1.256, 9.496, 21.083], [9.222, 9.428, 18.319], [6.167, 2.713, 16.932], [10.386, 9.496, 22.558], [1.259, 2.494, 21.085], [2.697, 2.495, 22.614], [6.657, 5.432, 14.256], [10.07, 5.686, 15.349], [5.033, 4.021, 15.883], [7.044, 2.435, 14.995], [5.133, 9.491, 22.556], [9.095, 4.239, 22.186], [5.139, 2.491, 22.562], [5.141, 5.995, 22.562], [7.944, 9.491, 22.621], [2.373, 4.244, 20.799], [2.214, 7.866, 17.314], [8.227, 0.625, 18.71], [10.345, 4.24, 20.6], [3.109, 0.691, 18.628], [10.282, 9.676, 13.793], [4.632, 7.143, 9.223], [10.264, 0.598, 16.58], [4.82, 4.239, 10.823], [5.422, 3.014, 12.203], [3.034, 2.405, 13.303], [5.774, 3.762, 14.098], [3.248, 4.342, 15.634], [9.293, 3.447, 9.954], [2.138, 5.833, 9.763], [7.276, 1.583, 12.564], [8.836, 0.472, 13.77], [3.258, 0.486, 14.856]]}, "structure_after_r2SCAN": {"cell_angstrom": [10.5, 10.5, 28.0], "elements": "Si Si O O O O Si Si O Si Si Si O O Si O O O O O Si Si Si O Si Si O O Si Si O Si O O O O O Si Si O O O O O O O O O O O Si O Si O O O Si O O O Si O O O O O O O O Si Si O O O O O Hf Hf Hf O O O Hf O O O O O Hf O Hf O Hf O O O O Hf O O Hf O Hf Hf Hf O O Hf Hf O Hf O O O O O Hf O O O O O Hf Hf Hf O Hf O Hf O O O O O O Hf O O O O O Hf O Hf Li Li O Li O O Li Li Li O Ca O Ca", "tags": "1110111010001000001010101001111100010000111001100100101001011110011001011121111112121222212121211222122211121122221211122121211222111122222211211111111111111", "positions_angstrom": [[4.571, 1.766, 12.34], [8.494, 0.727, 9.384], [0.609, 3.633, 9.811], [2.651, 1.291, 7.375], [5.216, 0.602, 13.218], [10.421, 2.973, 15.249], [7.113, 6.025, 10.21], [8.625, 1.405, 6.266], [8.96, 6.988, 13.542], [2.862, 2.906, 7.306], [1.826, 6.92, 8.658], [10.411, 3.842, 6.216], [5.548, 5.838, 10.107], [6.499, 3.457, 7.539], [7.624, 4.631, 7.583], [4.256, 3.054, 6.384], [7.015, 5.874, 6.759], [8.949, 10.359, 5.843], [7.776, 5.573, 11.6], [7.37, 8.236, 5.717], [0.604, 9.475, 10.234], [3.783, 0.12, 7.412], [2.053, 4.181, 9.863], [3.461, 9.398, 6.381], [10.461, 4.299, 14.3], [7.291, 8.768, 8.924], [8.755, 1.414, 7.909], [10.438, 7.238, 17.504], [2.762, 3.873, 12.839], [8.169, 5.619, 13.148], [3.81, 4.938, 13.474], [2.284, 8.758, 12.496], [2.096, 7.242, 5.512], [6.136, 8.044, 8.033], [7.091, 1.838, 5.779], [2.82, 7.325, 13.028], [9.135, 4.276, 7.128], [0.604, 6.722, 6.0], [6.324, 7.329, 6.57], [3.176, 3.6, 8.764], [3.994, 1.228, 10.897], [1.291, 4.157, 13.392], [8.334, 1.827, 10.498], [7.843, 4.937, 9.147], [9.776, 2.42, 5.634], [7.507, 7.65, 10.08], [1.256, 8.337, 9.242], [1.421, 3.504, 6.799], [3.222, 7.095, 7.835], [9.213, 4.342, 13.279], [3.409, 7.758, 6.357], [8.639, 8.682, 7.964], [9.517, 7.134, 15.083], [4.869, 7.239, 5.848], [3.372, 9.159, 11.319], [10.0, 7.893, 5.734], [8.78, 8.806, 6.316], [1.629, 0.245, 10.191], [7.026, 10.352, 9.171], [8.202, 7.101, 16.072], [3.488, 6.416, 14.199], [10.45, 8.434, 15.2], [2.923, 3.959, 11.245], [5.224, 0.85, 7.188], [3.758, 9.966, 8.874], [2.43, 5.953, 15.292], [0.781, 8.787, 11.732], [0.204, 5.249, 5.379], [0.657, 6.54, 7.617], [3.216, 10.444, 10.333], [5.748, 2.313, 6.667], [9.646, 10.095, 9.87], [4.829, 6.895, 14.945], [9.828, 2.206, 18.309], [8.318, 2.452, 22.434], [2.634, 1.002, 16.698], [1.41, 5.946, 17.038], [6.233, 5.883, 16.06], [4.248, 7.606, 18.261], [2.113, 9.798, 13.68], [4.728, 2.367, 17.988], [3.068, 5.956, 22.427], [8.868, 4.119, 18.54], [10.759, 2.455, 22.377], [6.18, 7.477, 17.467], [8.32, 5.95, 22.429], [3.061, 9.456, 22.431], [10.713, 7.707, 20.42], [9.464, 7.704, 22.006], [8.06, 5.966, 18.926], [6.877, 9.452, 20.906], [2.471, 3.92, 16.867], [9.465, 0.701, 22.009], [2.385, 5.818, 18.833], [7.99, 4.198, 20.617], [7.252, 9.485, 18.886], [4.723, 5.559, 17.722], [4.211, 0.703, 22.007], [5.463, 0.702, 20.422], [7.993, 0.699, 20.62], [3.63, 4.072, 18.51], [5.464, 7.701, 20.42], [4.211, 7.705, 22.004], [4.214, 4.204, 22.008], [0.992, 2.417, 17.149], [1.808, 9.83, 18.766], [10.589, 4.431, 17.593], [1.628, 5.957, 20.9], [8.187, 7.786, 18.095], [4.488, 9.548, 18.096], [6.878, 5.951, 20.905], [7.992, 7.703, 20.618], [5.463, 4.202, 20.424], [10.715, 0.703, 20.421], [2.131, 2.428, 18.879], [10.76, 5.956, 22.374], [0.787, 9.119, 17.138], [7.696, 0.86, 16.766], [7.635, 4.307, 16.93], [2.741, 7.707, 20.612], [2.743, 0.706, 20.615], [7.357, 2.498, 18.8], [6.877, 2.449, 20.907], [9.05, 1.343, 15.249], [1.625, 9.456, 20.901], [9.559, 9.404, 18.132], [6.501, 2.675, 16.76], [10.756, 9.456, 22.376], [1.628, 2.455, 20.903], [3.066, 2.456, 22.432], [6.965, 5.395, 14.159], [10.373, 5.673, 15.21], [5.349, 3.973, 15.743], [7.345, 2.37, 14.805], [5.502, 9.452, 22.374], [9.465, 4.2, 22.004], [5.508, 2.452, 22.38], [5.51, 5.956, 22.38], [8.313, 9.452, 22.439], [2.742, 4.205, 20.617], [2.544, 7.837, 17.133], [8.562, 0.59, 18.537], [10.714, 4.201, 20.418], [3.462, 0.652, 18.473], [10.543, 9.631, 13.655], [4.62, 7.146, 9.3], [10.6, 0.573, 16.41], [4.948, 4.227, 10.832], [5.624, 2.95, 12.109], [3.278, 2.367, 13.26], [6.066, 3.737, 13.956], [3.574, 4.267, 15.483], [9.338, 3.462, 10.113], [2.149, 5.839, 9.766], [7.414, 1.419, 12.548], [9.11, 0.394, 13.638], [3.627, 0.301, 14.807]]}, "run_times": ["melt and quench of 2 cells with the learned potential PET-MAD, 64 runs (157 atoms): 1,968 to 5,883 s each on 4 vCPUs (AMD EPYC, Intel Xeon).", "r²SCAN relaxation, 127 runs (157 atoms): 94 to 970 s each on 16 vCPUs (AMD EPYC, Intel Xeon).", "HSE06 single point, 4 runs (157 atoms): 369 to 795 s each on 16 vCPUs (AMD EPYC, Intel Xeon)."]}